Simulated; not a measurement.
{"formula": "Na2ScGaBr6", "space_group": "R3", "property": "spin–orbit splittings at the band edges", "method": {"name": "r²SCAN with spin–orbit coupling", "program": "dft", "known_error": "In our tests on 11 semiconductors with no atom heavier than tellurium, r²SCAN's split-off energies were typically 5% under the measured ones (in Carrier and Wei, arXiv:cond-mat/0403409), while its gaps are usually too narrow, and its spin splittings have had only one test against measurement (Sakano et al., arXiv:1205.3005)."}, "notes": ["The bands, and so the gap, were made self-consistent with spin–orbit coupling, with no atom moved.", "Coordinates of k are in the reciprocal axes of the conventional cell.", "The remaining notes are on the crystal's structure and ground state.", "The gap of a halide in r²SCAN+rVV10 is typically 25 to 35% too narrow, by our tests."], "values": {"r²SCAN_gap_without_the_coupling_eV": 2.6, "r²SCAN_gap_with_the_coupling_eV": 2.59, "valence_top_at": "zone-boundary point k = (0, 0, 1.5)", "conduction_bottom_at": "near k = (0.51, −0.03, 0.48)", "valence_spin_splitting_meV": 0, "valence_spin_splitting_coefficient_α_eV_Å": 0.09, "conduction_spin_splitting_meV": 2, "conduction_spin_splitting_coefficient_α_eV_Å": "under 0.05"}, "structure": {"cell": {"a": 7.207, "c": 19.712}, "sites": [["Na", "3a", 0, 0, 0], ["Na", "3a", 0, 0, 0.485], ["Sc", "3a", 0, 0, 0.6773], ["Ga", "3a", 0, 0, 0.1908], ["Br", "9b", 0.0106, 0.7113, 0.5936], ["Br", "9b", 0.0121, 0.3117, 0.7506]], "relaxed_in": "r²SCAN+rVV10", "starting_structure": "a calculated one from the Alexandria database"}, "ground_state": {"method": "r²SCAN+rVV10", "program": "dft", "energy_above_hull_meV_per_atom": 64, "magnetic_order": "none"}, "notes_on_the_results": {"notes": ["Without the coupling, the conduction edge at the zone-boundary point k = (0.5, 0, 0.5) has three levels within 235 meV. With it, the second pair of levels there lies 125 meV higher than the first, and the third 238 meV higher. The closest fit to one threefold level has a split-off energy of 32 meV. That doesn't count as a value, since unrelated levels can fit so small an energy by chance.", "Without the coupling, the valence edge isn't a threefold level that lies clear of the other bands, so it gets no split-off energy.", "Spins at the valence edge: the band's two branches lie within 1 meV of each other. Near the zone-boundary point k = (0, 0, 1.5) they part by 2αk, with a linear coefficient α of 0.09 eV Å across [0 0 1] and next to nothing along it. The spins circle round the point at right angles to k, in Rashba's pattern. Their component along any one axis makes up at most 49% of their squared length, with each direction of k weighted by its splitting squared. Rashba's pattern makes up 99% of the spins' squared length, with the same weights.", "Spins at the conduction edge: the band's two branches lie 1.7 meV apart. The edge lies 0.025 Å⁻¹ from the zone-boundary point k = (0.5, 0, 0.5), where time reversal makes them meet, and under 1 meV lower than the band there. Near that point they have no splitting that is linear in k, or one with a coefficient under 0.05 eV Å. The fit gives about 0.047, which is too small to be resolved here."]}, "run_times": {"this_property": ["r²SCAN single point, 2 runs (10 atoms): 11 s (50 k-points) and 15 s (5×5×5 k-mesh) on 4 vCPUs (Intel Xeon).", "r²SCAN single point with band energies, 2 runs (10 atoms, 50 k-points): 18 s (bands at 42 k-points) and 18 s (bands at 12 k-points) on 4 vCPUs (Intel Xeon).", "r²SCAN+SOC single point with band energies (10 atoms, 50 k-points, with a search for the band edges over many further k-points): 47 s on 16 vCPUs (Intel Xeon).", "Together these used 17 vCPU-minutes."]}}